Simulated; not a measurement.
{"step": "CH2C(O)CHC(CH2)O* → CH2CCHC(CH2)O* + O*", "face": "ScSi(010)", "about": "Part of a network of reactions for the thermal atomic layer deposition of ScSi on itself. The slab was cut from the crystal at rev-vdW-DF2's lattice (a = 3.975, b = 9.870, c = 3.658 Å), and is 7.6 Å thick, with its lowest 50% of atoms held and Sc and Si outermost. In rev-vdW-DF2 it had the lowest surface energy of 26 endings of 9 low-index faces that aren't polar, each in its smallest cell, at chemical potentials midway between those of the film's equilibria with its two neighbouring solids. In rev-vdW-DF2's tests of this slab with Cl, CO and an adatom, a finer k-mesh than the energies' moved an energy of adsorption by up to 0.01 eV (0.6%), a wider cell (where the site was the same) by 0.007 eV (0.3%), and more held layers by 0.02 eV (1.1%), where the percentages are of those energies' mean size. Its low work function can bring the program's warning of density in the vacuum, but 7.5 Å more vacuum moved the energies of HN(CH₃)₂, CH₃ and Br by at most 0.001 eV (0.1% of their binding).", "method": "Plane-wave PAW DFT in our DFT code. rev-vdW-DF2 made the structures and vibrations, from starts that learned potentials proposed, and r²SCAN+rVV10, optB88-vdW and RPBE are single points on those structures. optB88-vdW is close kin to rev-vdW-DF2, so their agreement shows little, and RPBE has no dispersion, so it binds large fragments too weakly. A star marks what is adsorbed. Each fragment is alone in its cell on a clean face, where a film that grows is crowded and rough. Energies are electronic, with no zero-point energy unless they say so. The slab is Sc32Si32, with its lowest 32 atoms held, in a cell of 1.16 nm² by 25 Å, with a dipole correction. Its k-mesh is 2×2 shifted for structures and 3×3 for energies, which are extrapolated from a Gaussian smearing of 0.2 eV. Each energy had a search for lower electronic states. rev-vdW-DF2's also tested for a magnet, and the other methods have spin only where it found one. Wavenumbers are with the slab held still, so by the reduced mass the stretch of a bond to one of its atoms is too low, by up to about half where that atom is much the lighter. Reactants and products are each at their lowest found, and apart, from runs that aren't among those timed here. Atoms count as bonded within 1.22 times the sum of their covalent radii plus 0.1 Å, and hollows of different stacking aren't told apart.", "search": "The learned potential PET-MAD began 18 scans and 40 guesses with the bonds half made, and refined the lowest, which it also tried at 24 other places. Another learned potential climbed from 32 copies of the lowest tops. DFT tried 3 of the lowest paths, and a lower one may exist. Moves between sites and conformers are taken to be faster than the step. One calculator jumped between all these structures, which is the likely cause of any warning on its trajectory's energy.", "known_errors": ["Against 15 barriers of small molecules on Ru, Rh, Ir and NiAl, derived from measurements (three are those of functionals that match molecular beams, one of them RPBE), the mean absolute error was 0.41 eV (46% of the mean size) in rev-vdW-DF2, 0.50 (55%) in r²SCAN+rVV10, 0.35 (39%) in optB88-vdW and 0.16 (18%) in RPBE. On average rev-vdW-DF2 put the 7 from the gas 0.56 eV (77%) too low, the 5 splittings on the surface 0.29 eV (31%) too low and the 3 recombinations 0.28 eV (22%) too high. In rev-vdW-DF2, 29 differences between them of over 0.2 eV (0.87 on average) were 58% off, and 86% had the right sign. So rev-vdW-DF2 missed our pass mark (0.2 eV and 25%, with differences under 50% off and 85% right in sign). RPBE met it. Trends between faces are barely tested. No measured case had a halogen, a precursor or a large ligand, or was on Mo or a silicide.", "A random 162 steps were searched again on PET-MAD alone, about three times as hard and from another seed. In rev-vdW-DF2 its top was over 0.1 eV lower (about 14% of a typical barrier) in 24, and that much higher in 11. Only 10 of the lower ones were converged saddles that lead to the products, and those were at most 0.5 eV lower.", "As a test of the program alone, VASP made r²SCAN+rVV10 single points on the same structures for 1099 steps of smaller fragments without spin. Its barriers differed from our DFT code's by a mean 0.004 eV (0.6% of their mean size), and by at most 0.03."], "outcome": "The top is a saddle that was converged on DFT's forces, with a negative curvature along its mode. DFT relaxations from its two sides gave the structures before and after it. Those could stop at 0.05 eV/Å, so either may be a shelf and no true minimum.", "top_above_the_reactants_eV": {"rev-vdW-DF2": 1.64, "r²SCAN+rVV10": 1.86, "optB88-vdW": 1.6, "RPBE": 1.86, "range": "0.26 eV, 15% of their mean size (0.26 eV without RPBE)"}, "reaction_energy_eV": {"rev-vdW-DF2": 0.09, "r²SCAN+rVV10": 0.17, "optB88-vdW": -0.01, "RPBE": 0.09, "range": "0.18 eV, of values near zero (0.18 eV without RPBE)", "signs": "too near zero to tell"}, "rates": {"about": "By transition-state theory, at kT/h over the highest in free energy of the top and the two sides, with no tunnelling, diffusion or count of equivalent paths. Where two fragments meet, a constant is per site, and is to be multiplied by both coverages. The adsorbate's atoms vibrate harmonically on a rigid slab, with imaginary modes and those under 50 cm⁻¹ raised to that, which understates the entropy of what is loosely bound.", "°C": [200, 300, 400], "forward": {"rev-vdW-DF2_zero_point_change_to_the_top_eV": -0.12, "rev-vdW-DF2_prefactor_over_the_top_at_300_°C_per_s": "3.2e+12", "log10_rate_constant_per_s": {"rev-vdW-DF2": [-3.8, -0.9, 1.2], "r²SCAN+rVV10": [-6.0, -2.7, -0.4], "optB88-vdW": [-3.3, -0.5, 1.5], "RPBE": [-6.0, -2.7, -0.4], "range": [2.7, 2.2, 1.9], "range_without_RPBE": [2.7, 2.2, 1.9]}}, "backward": {"rev-vdW-DF2_zero_point_change_to_the_top_eV": -0.02, "rev-vdW-DF2_prefactor_over_the_top_at_300_°C_per_s": "1.8e+12", "log10_rate_constant_per_s": {"rev-vdW-DF2": [-4.2, -1.3, 0.7], "r²SCAN+rVV10": [-5.6, -2.5, -0.3], "optB88-vdW": [-4.7, -1.7, 0.3], "RPBE": [-6.5, -3.2, -0.9], "range": [2.3, 1.9, 1.6], "range_without_RPBE": [1.4, 1.2, 1.0]}}}, "in_rev-vdW-DF2": {"apart": {"CH2C(O)CHC(CH2)O*": "C to 1 Sc (×4); O to 1 Sc (×2)", "CH2CCHC(CH2)O*": "C to 1 Sc (×3); C to 2 Sc (×2); O to 1 Sc", "O*": "O to 2 Sc"}, "along_the_path": {"before": {"eV_against_the_top_on_the_structures_mesh": -1.61, "parting_C4–O5_Å": 1.33, "bonded": "C to 1 Sc (×4); O to 1 Sc (×2)"}, "top": {"eV_against_the_top_on_the_structures_mesh": 0.0, "parting_C4–O5_Å": 1.81, "bonded": "C to 2 Sc (×2); H to 1 Sc; O to 2 Sc (×2); C to 1 Sc (×2)"}, "after": {"eV_against_the_top_on_the_structures_mesh": -1.43, "parting_C4–O5_Å": 3.07, "bonded": "C to 1 Sc (×3); C to 2 Sc; O to 2 Sc (×2)"}}, "at_the_top": {"bonds_to_the_slab_Å": {"C1–Sc(s)": [2.46, 2.5], "H3–Sc(s)": [2.25], "C4–Sc(s)": [2.32, 2.47], "O5–Sc(s)": [2.0, 2.14], "C6–Sc(s)": [2.57], "C9–Sc(s)": [2.56], "O12–Sc(s)": [2.25, 2.29]}, "own_bonds_Å": {"C1–C4": 1.47, "C4–C6": 1.44, "C6–C8": 1.44, "C8–C9": 1.42, "C8–O12": 1.34}, "bader_charge_e": -2.9, "bader_charges_e": {"C1": -0.4, "C4": -0.21, "O5": -1.05, "C6": -0.19, "C8": 0.58, "C9": -0.32, "O12": -1.24}, "work_function_eV": {"clean": 2.93, "with_it": 3.63}, "d_band_centre_of_the_bonded_atoms_when_clean_eV": 1.38, "largest_move_of_a_slab_atom_Å": 0.6, "wavenumbers_cm-1": "422i 121 151 200 210 244 257 279 313 355 408 422 475 536 561 580 626 645 689 762 867 916 975 1037 1060 1181 1246 1281 1359 1374 1444 2788 2913 2960 2976 3050", "structure_Å": "C1 0.00 0.00 1.87; H2 -0.53 0.35 2.78; H3 1.04 0.40 1.89; C4 0.01 -1.46 1.72; O5 1.74 -2.00 1.69; C6 -1.09 -2.13 2.36; H7 -1.62 -1.58 3.15; C8 -1.52 -3.49 2.19; C9 -2.85 -3.90 2.45; H10 -3.46 -3.21 3.06; H11 -3.00 -4.96 2.71; O12 -0.64 -4.38 1.70; Sc(s) 0.53 1.71 0.13; Sc(s) -1.64 -0.79 0.23; Sc(s) 0.95 -3.34 0.43; Sc(s) 3.18 -1.07 0.41; Sc(s) -4.15 -3.54 0.27; Sc(s) -1.35 -5.93 0.22"}}, "run_times": ["a search for a fragment's poses with the learned potential PET-MAD (76 atoms): 543 s on 16 vCPUs (AMD EPYC).", "a search for a step's saddles with the learned potential PET-MAD (76 atoms): 745 s on 16 vCPUs (Intel Xeon).", "rev-vdW-DF2 search for a saddle and its ends in our DFT code, with the learned potential PET-MAD choosing the steps, 2 runs (76 atoms): 471 to 1,550 s each on 16 vCPUs (AMD EPYC).", "rev-vdW-DF2 relaxation of a slab in our DFT code (64 atoms): 66 s on 16 vCPUs (Intel Xeon).", "rev-vdW-DF2 single point on a slab in our DFT code, with a search for lower electronic states, 3 runs (64 to 76 atoms): 26 to 340 s each on 16 vCPUs (AMD EPYC, Intel Xeon).", "r²SCAN+rVV10 single point on a slab in our DFT code, with a search for lower electronic states, 2 runs (64 to 76 atoms): 99 to 137 s each on 16 vCPUs (AMD EPYC, Intel Xeon).", "optB88-vdW single point on a slab in our DFT code, with a search for lower electronic states, 2 runs (64 to 76 atoms): 34 to 68 s each on 16 vCPUs (AMD EPYC, Intel Xeon).", "RPBE single point on a slab in our DFT code, with a search for lower electronic states, 2 runs (64 to 76 atoms): 31 to 48 s each on 16 vCPUs (AMD EPYC, Intel Xeon).", "searches for saddles and their ends with a learned potential, and not DFT (76 atoms): 25 s on one shared H100.", "rev-vdW-DF2 force constants of an adsorbate by finite differences in our DFT code, 2 runs (76 atoms): 435 to 827 s each on 16 vCPUs (AMD EPYC, Intel Xeon)."]}